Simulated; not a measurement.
{"material": "amorphous SiO₂/largely crystalline HfO₂ with an oxide layer of 75% Sc and 25% Ba", "family": "dipole layers between amorphous silica and largely crystalline hafnia", "design": {"dopant": "Ba", "codopant": "Sc", "share": 75}, "added_cations_1e14_per_cm2": {"Ba": 1.81, "Sc": 5.44}, "method": "Learned potentials made this structure. NEP89 quenched the two films, and PET-MAD relaxed them, and then, with every mass set to 25 u, melted the middle of the stack at 5000 K, held it at 3200 K for 4.5 ps, cooled it to 1400 K in 9 ps and then to 100 K, and relaxed it. r²SCAN at 500 eV (PAW, Γ point, dipole correction) then relaxed it for up to 12 steps, towards 0.12 eV/Å. Atoms tagged 0 stayed where the potentials put them, and those tagged 2 moved as one body. The undoped stacks' and crystalline oxides' values were calculated beforehand in the DFT code, with the same PAW files. A threshold shift is the vacuum step of a blank, which is the same stack with a layer of HfO₂, less this stack's.", "check_against_measurements": "This method missed its check: for six elements, differences between mean shifts were 0.32 V off, where 0.25 was allowed and predicting no change gives 0.44. That supports a large change's direction, and not its size. The other quantities are unchecked. No measured shift was compared for Ba. Measured with Sc alone, in other stacks: −0.05 V for a whole film of its oxide, with fixed charge taken out (Adachi et al., ECS Transactions 11(4), 157, 2007).", "limits": "There is no silicon channel, gate metal or fixed charge, and the layer was put at the interface by hand. The potentials have no explicit long-range electrostatics. PET-MAD's energies favour large dipoles more than r²SCAN's do, so it probably exaggerates differences between layers. The slab's free faces can set its gap. The melt's height is fixed by an assumed volume for each oxide, which the added thickness mostly repeats.", "note": "This is one small glass. Its step scatters from glass to glass by 0.6 to 1.2 V, depending on the layer, so only the mean of many is a prediction. A state's shares are as the DFT code divides it among the atoms, and another division would give other shares.", "zero_of_the_shifts": "The blank only adds HfO₂ to HfO₂, which should shift nothing, yet its vacuum step lies 0.26 ± 0.05 V from that of the stack with no layer, for an unknown cause. So the zero of these shifts is unsure by about that much, and those from the blank were mostly more negative than the measured ones.", "threshold_shift_of_all_cells_V": {"mean": -0.555, "standard_error": 0.081, "cells": 128, "mean_from_the_stack_with_no_layer": -0.291}, "r2SCAN": {"vacuum_step_hafnia_less_silica_eV": -0.459, "slab_gap_eV": 3.533, "highest_filled_state_shares": {"O": 0.95, "Si": 0.0, "Hf": 0.05, "Sc": 0.0, "Ba": 0.0}, "lowest_empty_state_shares": {"O": 0.32, "Si": 0.03, "Hf": 0.02, "Sc": 0.61, "Ba": 0.02}, "threshold_shift_V": -1.366, "largest_force_left_eV_per_angstrom": 1.357, "dopants": {"Ba": {"effective_coordination_number": 5.03, "oxygen_bond_angstrom": 2.671, "share_of_its_oxygens_on_Si": 0.4, "share_of_its_oxygens_on_Hf": 0.6}, "Sc": {"effective_coordination_number": 4.45, "oxygen_bond_angstrom": 2.059, "share_of_its_oxygens_on_Si": 0.35, "share_of_its_oxygens_on_Hf": 0.55}}, "Si_O_Si_bridges": 44, "oxygens_on_one_Si": 8, "O_O_bonds": 0}, "structure_from_the_learned_potentials": {"cell_angstrom": [10.5, 10.5, 29.0], "elements": "O Si O O O O O O Si Si O O O Si O O O Si O O Si O O O Si Si O Si Si Si Si O O O O O O Si Si O Si O Si O O O O O Si Si O O O Si O O O Si O O Si O Si O O Si Si O O O O O Hf O O O Hf O O O O O O O O O Hf O Hf O O O O O O O Hf O O O O O Hf O Hf O O O Hf O Hf Hf Hf O O O Hf O Hf Hf O O O Hf Hf O Hf O Hf O O Hf O O O Hf O Hf Hf Hf O Hf O O Sc Sc Sc O O O O O O O Sc O O Ba Sc Ba O O Sc", "tags": "1100001100011111010100011011000110001000100101011100010010010101011010002121112222112222121221221112211112122222121211112112212221221111121221111111111111111111111", "positions_angstrom": [[8.775, 5.108, 12.662], [0.784, 1.103, 9.332], [7.84, 9.416, 5.75], [8.157, 5.403, 7.539], [1.144, 0.239, 5.997], [3.814, 4.537, 5.737], [7.135, 9.071, 10.169], [6.382, 1.02, 9.958], [5.002, 1.686, 6.272], [2.759, 5.348, 6.7], [5.724, 2.92, 5.526], [2.679, 2.946, 11.304], [4.569, 9.564, 10.218], [3.82, 8.888, 11.492], [6.316, 5.8, 12.739], [5.603, 0.193, 14.612], [7.448, 3.324, 9.048], [7.858, 6.423, 12.95], [1.737, 1.59, 8.119], [3.425, 9.933, 12.685], [8.158, 5.497, 5.912], [0.932, 2.723, 5.799], [3.029, 6.828, 6.118], [9.323, 4.876, 9.998], [1.381, 7.365, 12.407], [9.995, 9.21, 8.802], [9.701, 8.867, 10.386], [9.953, 5.098, 11.498], [6.322, 9.556, 6.316], [4.019, 7.942, 6.734], [8.679, 4.283, 8.59], [5.586, 5.904, 9.971], [8.085, 7.28, 11.606], [1.177, 5.092, 6.599], [6.14, 9.698, 7.934], [0.122, 8.522, 5.754], [1.04, 1.47, 12.8], [4.744, 5.787, 8.596], [5.435, 4.437, 5.981], [9.903, 0.354, 8.852], [5.269, 6.097, 11.519], [5.652, 0.36, 5.656], [0.051, 3.935, 6.376], [4.105, 5.033, 11.915], [9.838, 3.474, 7.771], [5.024, 3.258, 10.128], [8.956, 8.503, 7.79], [1.625, 0.126, 10.281], [1.142, 2.628, 11.675], [6.077, 2.435, 9.194], [4.578, 7.365, 8.171], [5.369, 8.294, 5.902], [9.338, 4.465, 5.423], [8.292, 8.847, 11.263], [8.583, 6.984, 5.512], [2.973, 9.179, 6.643], [0.327, 2.328, 10.291], [1.333, 9.26, 6.6], [5.412, 1.902, 7.817], [0.363, 3.943, 12.162], [9.041, 8.372, 6.168], [8.026, 9.776, 12.57], [1.845, 1.586, 6.499], [1.693, 7.562, 17.782], [5.596, 4.886, 7.543], [4.203, 3.363, 11.568], [6.006, 9.977, 9.525], [3.397, 1.702, 6.089], [2.362, 8.135, 11.263], [3.217, 5.222, 8.282], [0.969, 8.95, 8.157], [6.674, 5.241, 5.282], [6.54, 7.649, 23.292], [6.891, 3.913, 18.337], [10.497, 5.911, 23.665], [9.353, 5.954, 20.096], [8.207, 9.505, 18.392], [9.56, 2.379, 20.052], [2.439, 9.407, 23.712], [5.244, 9.398, 23.661], [2.757, 4.152, 21.888], [0.038, 4.163, 21.702], [6.823, 2.562, 15.658], [4.454, 2.324, 19.742], [2.439, 5.901, 23.706], [8.013, 0.653, 21.901], [6.539, 0.65, 23.288], [7.685, 9.403, 23.718], [0.186, 4.083, 19.506], [0.044, 0.654, 21.705], [4.091, 5.92, 20.028], [10.489, 2.414, 23.656], [2.763, 0.652, 21.897], [7.097, 5.719, 16.512], [5.294, 7.644, 21.703], [8.016, 7.657, 21.907], [2.795, 5.9, 18.361], [4.267, 7.49, 17.942], [4.104, 9.352, 19.998], [5.286, 4.149, 21.695], [2.433, 2.406, 23.707], [1.553, 2.485, 19.647], [5.502, 0.401, 19.598], [7.533, 9.789, 16.141], [2.98, 2.545, 18.127], [0.046, 7.668, 21.712], [1.824, 4.187, 17.826], [8.01, 4.158, 21.895], [3.877, 5.901, 22.178], [7.68, 2.403, 23.707], [9.128, 5.907, 22.191], [1.289, 4.155, 23.285], [2.896, 9.36, 18.03], [5.292, 0.645, 21.7], [1.393, 5.906, 19.768], [5.242, 5.894, 23.657], [5.549, 7.7, 19.611], [9.828, 0.096, 17.88], [0.248, 7.657, 19.555], [8.152, 5.82, 18.312], [5.238, 2.402, 23.654], [9.392, 7.659, 18.008], [4.584, 5.571, 15.65], [1.295, 7.657, 23.295], [1.29, 0.656, 23.29], [4.32, 4.327, 17.995], [3.879, 9.402, 22.184], [7.685, 5.9, 23.716], [9.123, 2.407, 22.182], [6.647, 5.984, 19.806], [10.495, 9.415, 23.676], [3.874, 2.403, 22.177], [4.774, 10.337, 17.776], [4.117, 1.888, 16.327], [6.877, 7.828, 18.026], [6.168, 0.887, 16.484], [9.609, 4.585, 17.94], [6.535, 4.151, 23.283], [0.366, 0.704, 19.481], [9.132, 9.407, 22.196], [2.764, 7.654, 21.9], [5.499, 4.306, 19.632], [1.428, 9.35, 19.583], [9.391, 9.37, 20.085], [4.168, 6.455, 14.02], [3.641, 0.407, 14.825], [5.723, 7.164, 16.464], [2.086, 0.73, 18.042], [6.73, 9.36, 19.971], [0.399, 6.405, 11.545], [2.713, 9.622, 15.94], [5.33, 7.96, 14.681], [7.054, 0.835, 18.355], [4.763, 7.592, 11.942], [1.4, 10.16, 12.118], [4.952, 2.63, 12.74], [2.253, 6.7, 13.582], [0.161, 8.406, 15.758], [5.914, 4.118, 16.519], [7.28, 2.131, 13.127], [8.057, 7.326, 14.237], [0.538, 8.597, 13.062], [6.961, 9.118, 14.332]]}, "structure_after_r2SCAN": {"cell_angstrom": [10.5, 10.5, 29.0], "elements": "O Si O O O O O O Si Si O O O Si O O O Si O O Si O O O Si Si O Si Si Si Si O O O O O O Si Si O Si O Si O O O O O Si Si O O O Si O O O Si O O Si O Si O O Si Si O O O O O Hf O O O Hf O O O O O O O O O Hf O Hf O O O O O O O Hf O O O O O Hf O Hf O O O Hf O Hf Hf Hf O O O Hf O Hf Hf O O O Hf Hf O Hf O Hf O O Hf O O O Hf O Hf Hf Hf O Hf O O Sc Sc Sc O O O O O O O Sc O O Ba Sc Ba O O Sc", "tags": "1100001100011111010100011011000110001000100101011100010010010101011010002121112222112222121221221112211112122222121211112112212221221111121221111111111111111111111", "positions_angstrom": [[9.047, 4.834, 12.483], [0.791, 1.105, 9.34], [7.84, 9.416, 5.75], [8.157, 5.403, 7.539], [1.144, 0.239, 5.997], [3.814, 4.537, 5.737], [7.216, 8.908, 10.109], [6.498, 0.933, 9.919], [5.002, 1.686, 6.272], [2.759, 5.348, 6.7], [5.724, 2.92, 5.526], [2.868, 2.428, 11.571], [4.719, 9.442, 10.339], [3.968, 8.702, 11.573], [6.48, 5.364, 12.499], [6.254, -0.28, 14.379], [7.448, 3.324, 9.048], [7.948, 5.99, 12.805], [1.737, 1.59, 8.119], [3.658, 9.722, 12.828], [8.158, 5.497, 5.912], [0.932, 2.723, 5.799], [3.029, 6.828, 6.118], [9.418, 4.931, 9.893], [1.374, 7.48, 12.263], [9.995, 9.21, 8.802], [9.758, 8.707, 10.308], [10.176, 5.146, 11.32], [6.322, 9.556, 6.316], [4.019, 7.942, 6.734], [8.679, 4.283, 8.59], [5.464, 5.828, 10.023], [8.131, 7.096, 11.632], [1.177, 5.092, 6.599], [6.14, 9.698, 7.934], [0.122, 8.522, 5.754], [0.625, 1.574, 12.703], [4.744, 5.787, 8.596], [5.435, 4.437, 5.981], [9.903, 0.354, 8.852], [5.204, 5.817, 11.607], [5.652, 0.36, 5.656], [0.051, 3.935, 6.376], [4.05, 4.762, 11.984], [9.838, 3.474, 7.771], [5.027, 3.095, 10.164], [8.956, 8.503, 7.79], [1.589, 0.145, 10.354], [1.225, 2.653, 11.617], [6.105, 2.37, 9.205], [4.578, 7.365, 8.171], [5.369, 8.294, 5.902], [9.338, 4.465, 5.423], [8.387, 8.619, 11.166], [8.583, 6.984, 5.512], [2.973, 9.179, 6.643], [0.416, 2.423, 10.203], [1.333, 9.26, 6.6], [5.412, 1.902, 7.817], [0.913, 4.231, 11.793], [9.041, 8.372, 6.168], [8.245, 9.586, 12.442], [1.845, 1.586, 6.499], [2.214, 6.57, 17.386], [5.596, 4.886, 7.543], [4.354, 3.116, 11.687], [6.094, 9.879, 9.543], [3.397, 1.702, 6.089], [2.501, 8.095, 11.203], [3.217, 5.222, 8.282], [0.969, 8.95, 8.157], [6.674, 5.241, 5.282], [7.108, 6.613, 22.82], [7.242, 2.778, 17.723], [11.064, 4.875, 23.194], [9.908, 4.893, 19.59], [8.714, 8.539, 18.001], [10.106, 1.348, 19.58], [3.006, 8.371, 23.241], [5.811, 8.362, 23.19], [3.325, 3.116, 21.417], [0.605, 3.127, 21.23], [7.432, 1.937, 15.21], [4.965, 1.332, 19.322], [3.007, 4.865, 23.235], [8.58, -0.383, 21.429], [7.106, -0.386, 22.817], [8.252, 8.367, 23.247], [0.703, 3.072, 19.03], [0.611, -0.382, 21.233], [4.659, 4.931, 19.568], [11.057, 1.378, 23.184], [3.33, -0.384, 21.426], [7.447, 4.737, 16.055], [5.861, 6.608, 21.232], [8.583, 6.621, 21.436], [3.337, 4.926, 17.909], [4.831, 6.572, 17.546], [4.662, 8.348, 19.514], [5.854, 3.113, 21.224], [3.0, 1.37, 23.236], [2.094, 1.446, 19.232], [6.021, -0.594, 19.152], [8.152, 9.176, 15.867], [3.512, 1.576, 17.746], [0.613, 6.632, 21.241], [2.3, 3.196, 17.422], [8.577, 3.122, 21.424], [4.445, 4.865, 21.707], [8.248, 1.367, 23.235], [9.695, 4.871, 21.72], [1.857, 3.119, 22.814], [3.46, 8.312, 17.696], [5.86, -0.391, 21.229], [1.944, 4.89, 19.332], [5.81, 4.858, 23.186], [6.126, 6.662, 19.155], [10.396, -0.911, 17.444], [0.778, 6.616, 19.091], [8.678, 4.774, 17.753], [5.806, 1.366, 23.183], [9.907, 6.624, 17.549], [4.73, 5.152, 15.334], [1.863, 6.621, 22.824], [1.857, -0.38, 22.818], [4.762, 3.405, 17.553], [4.446, 8.366, 21.712], [8.253, 4.864, 23.245], [9.69, 1.371, 21.71], [7.222, 4.924, 19.241], [11.062, 8.379, 23.204], [4.441, 1.367, 21.706], [5.345, 9.5, 17.22], [4.802, 1.21, 16.056], [7.441, 6.908, 17.547], [6.941, 0.357, 16.259], [10.064, 3.472, 17.453], [7.103, 3.115, 22.812], [0.928, -0.298, 19.041], [9.699, 8.371, 21.724], [3.331, 6.618, 21.429], [6.025, 3.279, 19.132], [1.976, 8.351, 19.155], [9.941, 8.333, 19.623], [3.903, 6.609, 14.292], [4.417, -0.638, 14.946], [6.36, 6.376, 15.956], [2.679, -0.271, 17.502], [7.249, 8.351, 19.533], [0.329, 6.604, 11.408], [3.253, 8.33, 15.584], [5.598, 7.702, 14.584], [7.662, -0.062, 18.138], [4.769, 7.333, 12.091], [1.648, 10.376, 12.248], [5.297, 2.46, 12.752], [2.013, 6.747, 13.552], [0.602, 7.809, 15.458], [6.09, 3.273, 15.918], [7.687, 1.745, 12.731], [8.102, 6.709, 14.222], [0.619, 8.798, 12.867], [7.416, 8.68, 14.108]]}, "run_times": ["melt and quench of 2 cells with the learned potential PET-MAD, 64 runs (163 atoms): 2,089 to 5,390 s each on 4 vCPUs (AMD EPYC, Intel Xeon).", "r²SCAN relaxation, 128 runs (163 atoms): 116 to 1,160 s each on 16 vCPUs (AMD EPYC, Intel Xeon).", "HSE06 single point, 4 runs (163 atoms): 442 to 1,558 s each on 16 vCPUs (AMD EPYC, Intel Xeon)."]}